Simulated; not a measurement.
{"material": "amorphous Al₂O₃ on Ge", "family": "amorphous insulators on silicon, germanium and other cubic channels", "design": {"channel": "Ge", "host": "Al", "guest": "Al", "share": 0.3, "nitrogen": 0}, "what": "one periodic stack of amorphous Al₂O₃ and Ge(001), with two interfaces", "formula": "Al60Ge88O106", "method": "A stack is periodic, with two abrupt interfaces on Ge(001), and has no native oxide, interlayer, hydrogen or fixed charge. The insulator has just enough extra anions to take the electrons of the faces' cut bonds. The insulator was melted and quenched between the faces by the learned potential PET-MAD, with every mass set to 25 u, under restraints that keep the channel whole, its back bonds free of anions, the anions apart and the film unpolarised. Then r²SCAN relaxed it for up to about eight steps at one k-point, with the channel's inner planes held, and lined up the two sides by the potentials at their atoms. The insulator's edges are medians over 6 cells of the glass alone, which PET-MAD quenched and r²SCAN relaxed. They are from PBE0 with 1/ε∞ of exact exchange, in one snapshot of PET-MAD's zero-point and 300 K vibrations. The channel's edges are HSE06's at r²SCAN's lattice, with the valence edge raised as spin–orbit coupling raises r²SCAN's. The code is our DFT code, but for the channel's lattice and spin–orbit shift and the glass's ε∞, which are VASP's.", "check_against_measurements": {"summary": "This method failed its check, against internal photoemission from one group on 12 channels and photoemission from seven groups on silicon. Between channels, a change in the insulator's conduction edge over the channel's valence edge was 0.68 eV off (root mean square), where 0.5 was allowed and predicting no change gives 0.70. A change of insulator was 0.69 eV off for electrons, against 0.64, and 0.87 for holes, against 0.92. Without silica, both were about twice as far off as predicting no change. Against internal photoemission, the conduction edges of insulators other than silica lay 0.5 eV too low on silicon, on average, and 0.5 eV too high on germanium. Barriers for holes were 0.7 eV too high on average, and Al₂O₃'s and HfO₂'s on silicon 0.9 to 2.3 eV too high. Nine of the alloy channels weren't compared, SiGe among them. The channel's gap, which the barrier for electrons subtracts, is unchecked, as are the density, the permittivity and the bonds.", "properties": {}}, "caveats": ["The potential feels no long-range field, and it sets where the ions near the interface end up, and so the interface's dipole. Melting eight pairs again in r²SCAN moved their mean barriers by up to 0.7 eV, and the standard errors leave that out.", "A stack has a gap if r²SCAN gives it over 0.3 eV at its one k-point. The others are averaged in, and the mean is unsound if they are the majority.", "By our own rule, a cell is partly crystallised if its cations' strongest Bragg peak is over half a perfect crystal's. Glassy ones have 0.15 to 0.4 of it, and some lie between.", "The hybrid's gaps of these glasses can miss those of real films by about 2 eV either way. Silica's is 9.9 eV against a measured 8.9 (Afanas'ev and Stesmans, 2000)."], "against_photoemission": "In this design's mean, the insulator's conduction edge over the channel's valence edge is 0.47 eV above one group's measured value, and the barrier for holes is 0.73 eV above what follows from that group's gap of the insulator.", "this_stack": {"electron_barrier_ev": 2.561, "hole_barrier_ev": 4.071, "r2scan_gap_at_one_k_point_ev": 0.642}, "mean_of_all_stacks": {"electron_barrier_ev": 2.698, "hole_barrier_ev": 3.934, "percent_with_a_gap": 90.0}, "partly_crystallised": false, "strongest_bragg_peak_of_the_cations": 0.176, "mean_atom_of_the_channel_faces": {"bonds_to_insulator_anions": 2.125, "bonds_to_insulator_cations": 0.188, "bonds_along_the_face": 0.0, "share_with_under_four_bonds": 0.062}, "largest_force_left_ev_angstrom": 0.093, "quench_ps": 13.8, "structure_from_learned_potential": {"lattice_angstrom": [[11.361, 0.0, 0.0], [0.0, 11.361, 0.0], [0.0, 0.0, 31.322]], "sites_fractional": [["Ge", 0.995, 0.9985, 0.4447], ["Ge", 0.2729, 0.2419, 0.4514], ["Ge", 0.9791, 0.4691, 0.4574], ["Ge", 0.2775, 0.7643, 0.4744], ["Ge", 0.4812, 0.9756, 0.4487], ["Ge", 0.7515, 0.2821, 0.4554], ["Ge", 0.523, 0.5166, 0.4638], ["Ge", 0.7341, 0.7349, 0.4623], ["Ge", 0.1311, 0.372, 0.4114], ["Ge", 0.3619, 0.1053, 0.4023], ["Ge", 0.1318, 0.8567, 0.4117], ["Ge", 0.376, 0.6286, 0.4168], ["Ge", 0.6158, 0.385, 0.4083], ["Ge", 0.8672, 0.1389, 0.4095], ["Ge", 0.6358, 0.8697, 0.4102], ["Ge", 0.8746, 0.6221, 0.4138], ["Ge", 0.0033, 0.2526, 0.3638], ["Ge", 0.2354, 0.9849, 0.3601], ["Ge", 0.9956, 0.7461, 0.365], ["Ge", 0.2516, 0.5048, 0.3666], ["Ge", 0.4967, 0.2456, 0.3642], ["Ge", 0.7514, 0.003, 0.364], ["Ge", 0.4995, 0.7488, 0.3658], ["Ge", 0.7492, 0.5033, 0.3643], ["Ge", 0.125, 0.125, 0.3174], ["Ge", 0.375, 0.375, 0.3174], ["Ge", 0.125, 0.625, 0.3174], ["Ge", 0.375, 0.875, 0.3174], ["Ge", 0.625, 0.125, 0.3174], ["Ge", 0.875, 0.375, 0.3174], ["Ge", 0.625, 0.625, 0.3174], ["Ge", 0.875, 0.875, 0.3174], ["Ge", 0.0, 0.0, 0.272], ["Ge", 0.25, 0.25, 0.272], ["Ge", 0.0, 0.5, 0.272], ["Ge", 0.25, 0.75, 0.272], ["Ge", 0.5, 0.0, 0.272], ["Ge", 0.75, 0.25, 0.272], ["Ge", 0.5, 0.5, 0.272], ["Ge", 0.75, 0.75, 0.272], ["Ge", 0.125, 0.375, 0.2267], ["Ge", 0.375, 0.125, 0.2267], ["Ge", 0.125, 0.875, 0.2267], ["Ge", 0.375, 0.625, 0.2267], ["Ge", 0.625, 0.375, 0.2267], ["Ge", 0.875, 0.125, 0.2267], ["Ge", 0.625, 0.875, 0.2267], ["Ge", 0.875, 0.625, 0.2267], ["Ge", 0.0, 0.25, 0.1814], ["Ge", 0.25, 0.0, 0.1814], ["Ge", 0.0, 0.75, 0.1814], ["Ge", 0.25, 0.5, 0.1814], ["Ge", 0.5, 0.25, 0.1814], ["Ge", 0.75, 0.0, 0.1814], ["Ge", 0.5, 0.75, 0.1814], ["Ge", 0.75, 0.5, 0.1814], ["Ge", 0.125, 0.125, 0.136], ["Ge", 0.375, 0.375, 0.136], ["Ge", 0.125, 0.625, 0.136], ["Ge", 0.375, 0.875, 0.136], ["Ge", 0.625, 0.125, 0.136], ["Ge", 0.875, 0.375, 0.136], ["Ge", 0.625, 0.625, 0.136], ["Ge", 0.875, 0.875, 0.136], ["Ge", 0.0076, 0.0007, 0.0881], ["Ge", 0.2451, 0.2542, 0.0911], ["Ge", 0.9949, 0.5105, 0.088], ["Ge", 0.2466, 0.7574, 0.0888], ["Ge", 0.4979, 0.0033, 0.0908], ["Ge", 0.7479, 0.2551, 0.0908], ["Ge", 0.5031, 0.5012, 0.0938], ["Ge", 0.7513, 0.7501, 0.089], ["Ge", 0.1282, 0.3866, 0.0458], ["Ge", 0.3867, 0.1446, 0.0487], ["Ge", 0.1478, 0.8976, 0.0382], ["Ge", 0.3834, 0.6296, 0.0514], ["Ge", 0.6405, 0.4003, 0.0481], ["Ge", 0.8797, 0.136, 0.0464], ["Ge", 0.6181, 0.8745, 0.0461], ["Ge", 0.8767, 0.64, 0.0376], ["Ge", 0.9816, 0.2851, 0.0021], ["Ge", 0.2827, 0.0461, 0.9922], ["Ge", 0.9976, 0.7953, 0.9945], ["Ge", 0.2795, 0.4947, 0.0059], ["Ge", 0.4957, 0.2912, 0.0079], ["Ge", 0.757, 0.9961, 0.0071], ["Ge", 0.5007, 0.7415, 0.9999], ["Ge", 0.7385, 0.522, 0.9887], ["Al", 0.0019, 0.5462, 0.6128], ["O", 0.0589, 0.9672, 0.5738], ["Al", 0.3894, 0.8967, 0.9115], ["O", 0.6598, 0.9825, 0.7348], ["O", 0.0391, 0.5464, 0.6693], ["O", 0.2949, 0.6603, 0.6618], ["O", 0.4027, 0.2344, 0.5485], ["O", 0.3185, 0.976, 0.8609], ["Al", 0.5884, 0.8719, 0.6296], ["Al", 0.5106, 0.217, 0.5066], ["Al", 0.8434, 0.7448, 0.6472], ["Al", 0.3994, 0.4997, 0.6438], ["Al", 0.6578, 0.5175, 0.6834], ["Al", 0.015, 0.8201, 0.8916], ["Al", 0.1791, 0.5561, 0.6957], ["O", 0.3707, 0.1391, 0.6314], ["O", 0.7931, 0.6525, 0.8208], ["Al", 0.936, 0.9209, 0.7095], ["Al", 0.3443, 0.9852, 0.6228], ["Al", 0.6734, 0.8343, 0.718], ["O", 0.6654, 0.741, 0.7625], ["O", 0.9518, 0.988, 0.4963], ["Al", 0.0183, 0.2589, 0.5985], ["O", 0.951, 0.6806, 0.8797], ["O", 0.381, 0.5857, 0.5931], ["O", 0.9844, 0.8571, 0.6586], ["O", 0.1331, 0.1375, 0.8795], ["O", 0.0431, 0.1921, 0.65], ["Al", 0.2564, 0.8388, 0.84], ["O", 0.7683, 0.1828, 0.7799], ["O", 0.5361, 0.3776, 0.8783], ["O", 0.9972, 0.0461, 0.8088], ["Al", 0.7172, 0.1028, 0.602], ["Al", 0.4382, 0.7229, 0.6813], ["O", 0.2497, 0.3414, 0.9136], ["Al", 0.3689, 0.3769, 0.8828], ["O", 0.5572, 0.3076, 0.7982], ["O", 0.2193, 0.1347, 0.7908], ["O", 0.8105, 0.8286, 0.6961], ["O", 0.2, 0.0045, 0.6432], ["O", 0.5965, 0.1747, 0.5822], ["Al", 0.2918, 0.6463, 0.9223], ["O", 0.7505, 0.4281, 0.8243], ["Al", 0.1898, 0.9052, 0.5515], ["O", 0.0606, 0.7951, 0.944], ["Al", 0.5751, 0.9258, 0.8425], ["Al", 0.0382, 0.4452, 0.7758], ["Al", 0.8912, 0.4074, 0.9322], ["Al", 0.4591, 0.9407, 0.5348], ["Al", 0.2536, 0.6678, 0.6063], ["O", 0.0735, 0.9778, 0.7325], ["O", 0.7019, 0.02, 0.9519], ["O", 0.5341, 0.5492, 0.8018], ["Al", 0.2506, 0.2667, 0.5438], ["Al", 0.2432, 0.5612, 0.8322], ["Al", 0.7921, 0.6551, 0.8888], ["O", 0.0952, 0.8545, 0.8458], ["O", 0.8649, 0.3743, 0.4764], ["Al", 0.153, 0.2321, 0.9253], ["O", 0.6262, 0.4343, 0.9538], ["Al", 0.7927, 0.7925, 0.7958], ["Al", 0.807, 0.9212, 0.9263], ["Al", 0.5265, 0.2017, 0.8413], ["O", 0.5714, 0.8955, 0.569], ["O", 0.4263, 0.8649, 0.6402], ["O", 0.942, 0.3981, 0.6071], ["O", 0.8921, 0.1878, 0.8528], ["O", 0.1988, 0.1969, 0.4982], ["O", 0.4082, 0.5426, 0.9111], ["O", 0.6608, 0.2392, 0.4972], ["Al", 0.1436, 0.118, 0.7432], ["Al", 0.7812, 0.5319, 0.7818], ["Al", 0.204, 0.1653, 0.6453], ["O", 0.008, 0.201, 0.7416], ["Al", 0.061, 0.9124, 0.7875], ["O", 0.6779, 0.4219, 0.6419], ["Al", 0.7269, 0.8595, 0.5603], ["O", 0.3963, 0.0194, 0.9505], ["Al", 0.5186, 0.7042, 0.7846], ["Al", 0.9394, 0.0429, 0.5478], ["Al", 0.4661, 0.2304, 0.6008], ["O", 0.7256, 0.7997, 0.6126], ["O", 0.7935, 0.6016, 0.6809], ["O", 0.4197, 0.2828, 0.4661], ["O", 0.1712, 0.6627, 0.7344], ["O", 0.2275, 0.1977, 0.7021], ["O", 0.9177, 0.5278, 0.7539], ["O", 0.5049, 0.4667, 0.5164], ["O", 0.8258, 0.5572, 0.9386], ["O", 0.5364, 0.9438, 0.8966], ["O", 0.2729, 0.4409, 0.6703], ["O", 0.8619, 0.3877, 0.9888], ["Al", 0.5535, 0.5565, 0.9288], ["O", 0.2191, 0.8757, 0.7836], ["Al", 0.9098, 0.5074, 0.6981], ["O", 0.7978, 0.0, 0.5687], ["O", 0.6456, 0.5891, 0.8844], ["O", 0.6506, 0.0137, 0.6448], ["O", 0.7576, 0.7972, 0.9037], ["O", 0.8675, 0.8988, 0.9807], ["O", 0.1431, 0.4263, 0.7358], ["O", 0.0123, 0.2897, 0.9451], ["Al", 0.2637, 0.1165, 0.8432], ["O", 0.5082, 0.5712, 0.676], ["O", 0.4423, 0.3831, 0.6083], ["O", 0.7799, 0.3318, 0.9034], ["O", 0.9216, 0.8455, 0.7696], ["O", 0.4168, 0.7775, 0.9546], ["Al", 0.4086, 0.4629, 0.5585], ["O", 0.9158, 0.6661, 0.6078], ["O", 0.8813, 0.3542, 0.6884], ["O", 0.1922, 0.8063, 0.5969], ["O", 0.8043, 0.1958, 0.6343], ["O", 0.9616, 0.4383, 0.8826], ["O", 0.5588, 0.0664, 0.8149], ["O", 0.5037, 0.0561, 0.4995], ["O", 0.5574, 0.2137, 0.9621], ["O", 0.6245, 0.6316, 0.4757], ["O", 0.3879, 0.3903, 0.9872], ["Al", 0.6337, 0.3039, 0.9192], ["O", 0.9344, 0.9614, 0.8966], ["Al", 0.4448, 0.4182, 0.7885], ["O", 0.2657, 0.4221, 0.5377], ["O", 0.1876, 0.5845, 0.8846], ["O", 0.3785, 0.2202, 0.8567], ["Al", 0.1707, 0.5444, 0.5315], ["Al", 0.6672, 0.2972, 0.7545], ["Al", 0.2646, 0.3446, 0.7156], ["O", 0.7619, 0.8007, 0.5115], ["O", 0.3395, 0.4415, 0.8304], ["O", 0.3009, 0.6904, 0.8131], ["O", 0.606, 0.1687, 0.889], ["O", 0.7255, 0.9222, 0.8189], ["O", 0.178, 0.1394, 0.97], ["Al", 0.9353, 0.2016, 0.6905], ["Al", 0.8068, 0.3495, 0.6363], ["O", 0.9522, 0.1887, 0.5575], ["O", 0.4197, 0.8569, 0.4867], ["O", 0.8596, 0.0639, 0.7004], ["O", 0.3314, 0.9697, 0.5651], ["O", 0.1782, 0.2454, 0.5932], ["Al", 0.8647, 0.3406, 0.8525], ["O", 0.1396, 0.5709, 0.5872], ["O", 0.0965, 0.5335, 0.8162], ["Al", 0.6895, 0.0471, 0.7848], ["O", 0.4178, 0.7322, 0.7394], ["Al", 0.2701, 0.7451, 0.7606], ["O", 0.0429, 0.5221, 0.5042], ["Al", 0.9932, 0.0775, 0.8641], ["Al", 0.9286, 0.1861, 0.7919], ["Al", 0.5552, 0.0724, 0.9307], ["O", 0.2939, 0.7826, 0.8931], ["Al", 0.7036, 0.0849, 0.6919], ["O", 0.5008, 0.8071, 0.8238], ["Al", 0.6157, 0.4829, 0.8456], ["O", 0.5828, 0.7852, 0.6788], ["O", 0.956, 0.3397, 0.8034], ["Al", 0.042, 0.5609, 0.8686], ["O", 0.1876, 0.874, 0.4987], ["O", 0.6049, 0.642, 0.9741], ["Al", 0.0915, 0.9042, 0.6251], ["O", 0.2646, 0.6602, 0.5169], ["O", 0.6425, 0.2149, 0.7098], ["O", 0.6896, 0.4552, 0.7403], ["O", 0.2242, 0.5963, 0.9696], ["O", 0.3907, 0.3835, 0.7409]]}, "structure_after_r2scan": {"lattice_angstrom": [[11.361, 0.0, 0.0], [0.0, 11.361, 0.0], [0.0, 0.0, 31.322]], "sites_fractional": [["Ge", 0.0036, 0.9845, 0.4413], ["Ge", 0.284, 0.2323, 0.4495], ["Ge", 0.9845, 0.459, 0.4545], ["Ge", 0.2861, 0.7374, 0.4727], ["Ge", 0.4823, 0.9619, 0.4456], ["Ge", 0.7605, 0.2671, 0.4536], ["Ge", 0.5254, 0.4985, 0.4612], ["Ge", 0.7344, 0.7184, 0.459], ["Ge", 0.1395, 0.3649, 0.4105], ["Ge", 0.3653, 0.0958, 0.4004], ["Ge", 0.1428, 0.8453, 0.4084], ["Ge", 0.3804, 0.6131, 0.4157], ["Ge", 0.6235, 0.3713, 0.408], ["Ge", 0.8768, 0.1307, 0.4084], ["Ge", 0.6413, 0.8624, 0.4091], ["Ge", 0.8781, 0.6121, 0.4124], ["Ge", 0.0055, 0.2515, 0.3628], ["Ge", 0.233, 0.9826, 0.3579], ["Ge", 0.9936, 0.7448, 0.3638], ["Ge", 0.2504, 0.5023, 0.365], ["Ge", 0.4967, 0.243, 0.3634], ["Ge", 0.7521, 0.0011, 0.363], ["Ge", 0.4985, 0.7456, 0.3655], ["Ge", 0.7478, 0.4989, 0.3633], ["Ge", 0.125, 0.125, 0.3174], ["Ge", 0.375, 0.375, 0.3174], ["Ge", 0.125, 0.625, 0.3174], ["Ge", 0.375, 0.875, 0.3174], ["Ge", 0.625, 0.125, 0.3174], ["Ge", 0.875, 0.375, 0.3174], ["Ge", 0.625, 0.625, 0.3174], ["Ge", 0.875, 0.875, 0.3174], ["Ge", 0.0, 0.0, 0.272], ["Ge", 0.25, 0.25, 0.272], ["Ge", 0.0, 0.5, 0.272], ["Ge", 0.25, 0.75, 0.272], ["Ge", 0.5, 0.0, 0.272], ["Ge", 0.75, 0.25, 0.272], ["Ge", 0.5, 0.5, 0.272], ["Ge", 0.75, 0.75, 0.272], ["Ge", 0.125, 0.375, 0.2267], ["Ge", 0.375, 0.125, 0.2267], ["Ge", 0.125, 0.875, 0.2267], ["Ge", 0.375, 0.625, 0.2267], ["Ge", 0.625, 0.375, 0.2267], ["Ge", 0.875, 0.125, 0.2267], ["Ge", 0.625, 0.875, 0.2267], ["Ge", 0.875, 0.625, 0.2267], ["Ge", 0.0, 0.25, 0.1814], ["Ge", 0.25, 0.0, 0.1814], ["Ge", 0.0, 0.75, 0.1814], ["Ge", 0.25, 0.5, 0.1814], ["Ge", 0.5, 0.25, 0.1814], ["Ge", 0.75, 0.0, 0.1814], ["Ge", 0.5, 0.75, 0.1814], ["Ge", 0.75, 0.5, 0.1814], ["Ge", 0.125, 0.125, 0.136], ["Ge", 0.375, 0.375, 0.136], ["Ge", 0.125, 0.625, 0.136], ["Ge", 0.375, 0.875, 0.136], ["Ge", 0.625, 0.125, 0.136], ["Ge", 0.875, 0.375, 0.136], ["Ge", 0.625, 0.625, 0.136], ["Ge", 0.875, 0.875, 0.136], ["Ge", 0.0089, 0.997, 0.0879], ["Ge", 0.2457, 0.2514, 0.0909], ["Ge", 0.9946, 0.5079, 0.088], ["Ge", 0.2477, 0.7548, 0.0887], ["Ge", 0.4984, 0.0008, 0.091], ["Ge", 0.75, 0.2522, 0.091], ["Ge", 0.5031, 0.5, 0.0934], ["Ge", 0.752, 0.7477, 0.0891], ["Ge", 0.1256, 0.3806, 0.0452], ["Ge", 0.3816, 0.1355, 0.0475], ["Ge", 0.1443, 0.8881, 0.0361], ["Ge", 0.3808, 0.6247, 0.0499], ["Ge", 0.6319, 0.3863, 0.0475], ["Ge", 0.8776, 0.1283, 0.0459], ["Ge", 0.614, 0.8672, 0.0458], ["Ge", 0.8698, 0.6307, 0.037], ["Ge", 0.9799, 0.2745, 0.0019], ["Ge", 0.2789, 0.0354, 0.9906], ["Ge", 0.9887, 0.7853, 0.9949], ["Ge", 0.2767, 0.4871, 0.0052], ["Ge", 0.4882, 0.2807, 0.0056], ["Ge", 0.7514, 0.9902, 0.0078], ["Ge", 0.5014, 0.7325, 0.9981], ["Ge", 0.7331, 0.5014, 0.9902], ["Al", 0.0021, 0.5225, 0.609], ["O", 0.0507, 0.9349, 0.569], ["Al", 0.3832, 0.881, 0.91], ["O", 0.6532, 0.9615, 0.7304], ["O", 0.0394, 0.5181, 0.6657], ["O", 0.2921, 0.6365, 0.6607], ["O", 0.3963, 0.21, 0.545], ["O", 0.3078, 0.9564, 0.858], ["Al", 0.5791, 0.8484, 0.6252], ["Al", 0.5203, 0.1945, 0.508], ["Al", 0.8371, 0.7199, 0.6441], ["Al", 0.4001, 0.4706, 0.6414], ["Al", 0.6566, 0.4896, 0.6805], ["Al", 0.9966, 0.8011, 0.8897], ["Al", 0.1775, 0.5302, 0.6935], ["O", 0.3644, 0.1144, 0.6273], ["O", 0.7901, 0.6217, 0.8084], ["Al", 0.9284, 0.8981, 0.7057], ["Al", 0.3353, 0.9613, 0.6178], ["Al", 0.6636, 0.8139, 0.7133], ["O", 0.6521, 0.7261, 0.7581], ["O", 0.9457, 0.9632, 0.4907], ["Al", 0.0126, 0.2333, 0.5941], ["O", 0.9341, 0.6601, 0.8761], ["O", 0.3818, 0.5615, 0.5926], ["O", 0.9793, 0.8324, 0.6556], ["O", 0.1246, 0.1219, 0.8765], ["O", 0.0365, 0.1681, 0.646], ["Al", 0.2416, 0.8186, 0.8396], ["O", 0.761, 0.1558, 0.7753], ["O", 0.5299, 0.3679, 0.8758], ["O", 0.9893, 0.0257, 0.8063], ["Al", 0.7089, 0.0797, 0.5956], ["Al", 0.4339, 0.6909, 0.6813], ["O", 0.2484, 0.3208, 0.9095], ["Al", 0.3655, 0.3483, 0.8771], ["O", 0.5508, 0.2785, 0.7945], ["O", 0.2114, 0.1158, 0.7876], ["O", 0.8009, 0.807, 0.6917], ["O", 0.1914, 0.9824, 0.6381], ["O", 0.5871, 0.1493, 0.5731], ["Al", 0.2802, 0.6274, 0.9192], ["O", 0.7434, 0.4021, 0.822], ["Al", 0.1836, 0.8747, 0.5475], ["O", 0.037, 0.7735, 0.9424], ["Al", 0.5735, 0.8991, 0.8411], ["Al", 0.0368, 0.4171, 0.7731], ["Al", 0.8846, 0.3867, 0.9314], ["Al", 0.4551, 0.9217, 0.5311], ["Al", 0.255, 0.6456, 0.6051], ["O", 0.0656, 0.9583, 0.729], ["O", 0.6943, 0.0102, 0.9519], ["O", 0.5307, 0.5271, 0.7996], ["Al", 0.2467, 0.2468, 0.5408], ["Al", 0.2347, 0.5391, 0.8309], ["Al", 0.7882, 0.6388, 0.8987], ["O", 0.0808, 0.8331, 0.8444], ["O", 0.8685, 0.3674, 0.4737], ["Al", 0.1471, 0.2164, 0.9228], ["O", 0.6212, 0.4202, 0.9519], ["Al", 0.7863, 0.7641, 0.7893], ["Al", 0.8032, 0.9129, 0.9284], ["Al", 0.5221, 0.173, 0.8368], ["O", 0.567, 0.872, 0.5646], ["O", 0.4194, 0.8436, 0.6338], ["O", 0.9399, 0.3753, 0.6015], ["O", 0.8803, 0.1658, 0.8501], ["O", 0.1974, 0.1851, 0.4934], ["O", 0.4047, 0.5389, 0.9091], ["O", 0.6694, 0.2195, 0.4947], ["Al", 0.1358, 0.097, 0.7402], ["Al", 0.782, 0.4955, 0.7769], ["Al", 0.1973, 0.1422, 0.6417], ["O", 0.9997, 0.1802, 0.7387], ["Al", 0.051, 0.8921, 0.7841], ["O", 0.6757, 0.4022, 0.6366], ["Al", 0.7222, 0.8347, 0.5571], ["O", 0.389, 0.01, 0.9473], ["Al", 0.5152, 0.6823, 0.7828], ["Al", 0.9346, 0.0156, 0.5428], ["Al", 0.4592, 0.2047, 0.5966], ["O", 0.7192, 0.7757, 0.6094], ["O", 0.791, 0.5762, 0.6783], ["O", 0.4316, 0.2652, 0.4659], ["O", 0.1679, 0.6353, 0.7326], ["O", 0.2214, 0.1737, 0.6985], ["O", 0.9174, 0.4916, 0.7487], ["O", 0.5102, 0.4536, 0.5148], ["O", 0.8247, 0.5377, 0.9411], ["O", 0.5306, 0.9288, 0.8941], ["O", 0.2729, 0.4152, 0.668], ["O", 0.8532, 0.3669, 0.988], ["Al", 0.5478, 0.5431, 0.9277], ["O", 0.2071, 0.8528, 0.7819], ["Al", 0.9087, 0.4802, 0.6933], ["O", 0.7917, 0.9767, 0.5638], ["O", 0.6491, 0.5747, 0.8841], ["O", 0.6427, 0.9932, 0.6393], ["O", 0.7578, 0.7827, 0.9092], ["O", 0.8647, 0.8962, 0.982], ["O", 0.1436, 0.3995, 0.7336], ["O", 0.0094, 0.2776, 0.9444], ["Al", 0.2549, 0.0963, 0.8401], ["O", 0.506, 0.5429, 0.6748], ["O", 0.4422, 0.3575, 0.6048], ["O", 0.7732, 0.3115, 0.9025], ["O", 0.914, 0.826, 0.7641], ["O", 0.4178, 0.7755, 0.9544], ["Al", 0.4102, 0.4441, 0.5557], ["O", 0.9134, 0.6411, 0.6056], ["O", 0.8762, 0.3287, 0.6821], ["O", 0.1898, 0.782, 0.5945], ["O", 0.7977, 0.1757, 0.6246], ["O", 0.9518, 0.419, 0.8809], ["O", 0.5564, 0.0377, 0.8121], ["O", 0.5062, 0.0364, 0.4969], ["O", 0.5467, 0.2028, 0.9593], ["O", 0.6133, 0.6266, 0.4694], ["O", 0.3824, 0.3821, 0.985], ["Al", 0.6244, 0.2902, 0.9167], ["O", 0.925, 0.9471, 0.895], ["Al", 0.4432, 0.3956, 0.7864], ["O", 0.2678, 0.4015, 0.5351], ["O", 0.1745, 0.5665, 0.8823], ["O", 0.3742, 0.1976, 0.8518], ["Al", 0.176, 0.5263, 0.5296], ["Al", 0.6569, 0.2681, 0.7501], ["Al", 0.2645, 0.3186, 0.7133], ["O", 0.7647, 0.7758, 0.5094], ["O", 0.3332, 0.421, 0.827], ["O", 0.2882, 0.6717, 0.8133], ["O", 0.5957, 0.1542, 0.8863], ["O", 0.7222, 0.8932, 0.8153], ["O", 0.1732, 0.1261, 0.9675], ["Al", 0.9311, 0.1791, 0.6872], ["Al", 0.8028, 0.3273, 0.6299], ["O", 0.957, 0.1608, 0.5515], ["O", 0.4168, 0.8427, 0.4825], ["O", 0.8526, 0.0426, 0.6942], ["O", 0.3231, 0.9462, 0.5598], ["O", 0.1735, 0.2237, 0.5899], ["Al", 0.8568, 0.3192, 0.8511], ["O", 0.1411, 0.5499, 0.5849], ["O", 0.0893, 0.509, 0.8137], ["Al", 0.6859, 0.0182, 0.7814], ["O", 0.4101, 0.7064, 0.7388], ["Al", 0.2614, 0.7216, 0.76], ["O", 0.0492, 0.5132, 0.501], ["Al", 0.9847, 0.0589, 0.8616], ["Al", 0.9196, 0.1646, 0.7893], ["Al", 0.5472, 0.0583, 0.9288], ["O", 0.2825, 0.768, 0.8935], ["Al", 0.6959, 0.0615, 0.6872], ["O", 0.4987, 0.7792, 0.8239], ["Al", 0.6169, 0.4724, 0.8441], ["O", 0.5717, 0.7629, 0.6748], ["O", 0.9512, 0.3161, 0.802], ["Al", 0.0292, 0.5419, 0.865], ["O", 0.1795, 0.8341, 0.4954], ["O", 0.6012, 0.6284, 0.9728], ["Al", 0.0847, 0.8784, 0.6212], ["O", 0.2794, 0.6355, 0.5165], ["O", 0.6349, 0.1923, 0.7038], ["O", 0.6859, 0.4242, 0.7365], ["O", 0.2186, 0.584, 0.9678], ["O", 0.3904, 0.3585, 0.7386]]}, "definitions": "The barrier for holes is the channel's valence edge less the insulator's, and that for electrons is the insulator's conduction edge less the channel's. By our own rule, the glass's valence edge passes over one filled level for every 20 anions, which in oxides usually puts it 0.2 to 0.7 eV under the highest, and with nitrogen can put it further. Its conduction edge passes over up to as many empty levels that are spread over fewer than ten atoms.", "run_times": ["r²SCAN and HSE06 on the channel's crystal in our DFT code (8 atoms): 44 s on 16 vCPUs (Intel Xeon).", "melt, quench and vibrations of the glass with PET-MAD, 6 runs (125 atoms): 1,840 to 2,189 s each on 4 vCPUs (Intel Xeon).", "r²SCAN relaxation of the glass in our DFT code, 6 runs (125 atoms): 111 to 282 s each on 16 vCPUs (AMD EPYC, Intel Xeon).", "levels of the glass in our DFT code, once with HSE06 and twice with dielectric-dependent PBE0, 6 runs (125 atoms): 141 to 354 s each on 16 vCPUs (AMD EPYC, Intel Xeon).", "melt and quench of the insulator on the channel with PET-MAD, 10 runs (254 atoms): 666 to 2,299 s each on 16 vCPUs (AMD EPYC, Intel Xeon).", "r²SCAN relaxation of the stack in our DFT code, 10 runs (254 atoms): 163 to 1,017 s each on 16 vCPUs (AMD EPYC, Intel Xeon)."]}